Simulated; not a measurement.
{"film": "amorphous Ga–Zn oxide (Ga:Zn = 1:5)", "defect": "one H in an oxygen vacancy", "method": "Plane-wave PAW DFT in VASP 6.6.1, with the potentials In_d, Ga_d_GW, Zn, O and H, at 450 eV, in a periodic amorphous cell of about 72 metal atoms, made self-consistent at the one k-point (¼, ¼, ¼). Each run begins with a rough one in PBEsol, which in a charged cell gives a BRMIX warning, as it starts from neutral atoms. Every run is a single point at a structure that r²SCAN relaxed in our DFT code, in a cell that a learned potential had quenched. A defect's structure is a minimum from a search about one site. It needn't be the lowest there, nor its charge the stable one. The cell has one defect for about 100 O, and a uniform background cancels any charge. Its O are matched to the perfect film's by the least movement, which also names any vacant site, and a distance from the defect is from the nearest of that site and its H. r²SCAN and LAK are meta-GGAs, and HSE06 is a screened hybrid. A shift is a core electron's binding energy, as XPS sees it, less its element's mean in the perfect cell. An initial-state shift has no hole, and is that of the depth of r²SCAN's 1s level, for the metals too. A shift with the hole comes from the cost in total energy of taking an electron from one atom's O 1s, In 3d, Ga 2p or Zn 2p shell and out of the cell, while the valence electrons relax, without spin, and the atoms and the other core electrons are held. That cost less the 1s level's depth is set against its mean over eight O, or two atoms of that metal, drawn at random from the perfect cell, and the difference is added to the initial-state shift. A defect's cell is aligned with the perfect one on the levels of the half of the atoms that lie furthest from the defect. The atoms described are any hydroxyl's O, the nearest metal to any H on metal and, where electrons are trapped, the nearby metal or pair of metals whose spheres gain most s electrons in r²SCAN. Beside an H, those must also match the metals that hold the electrons in our DFT code. If that leaves no O or no metal, the most changed one is added, which is that within 4 Å whose 1s level the defect moves most, up or down. In, Ga and Zn count as bonded to O within 2.65, 2.35 and 2.5 Å, and to H within 2.45, 2.2 and 2.25, and H to O within 1.3.", "film's_making": "The film is modelled by 7 cubic, periodic and stoichiometric cells of 150 atoms, with no surface and no hydrogen of their own. A learned potential cooled each from a melt, at 30 K/ps from 1,900 to 700 K, at no pressure. Most compositions were cooled more slowly, but those like this one then tend to crystallise. 1 more of this film's cells was dropped for beginning to crystallise. r²SCAN relaxed the cells to zero pressure, though a cube keeps a shear stress of about 1 GPa, and aged them: it put a vacancy (neutral, and +2) or a proton at each O, or a hydride beside each metal atom, relaxed, undid that and relaxed again, and kept any form that was over 0.04 eV lower with no O–O or metal–metal bond. A wider search can still find lower ones. A sputtered or ALD film isn't made so, and its structure may differ.", "known_errors": "An initial-state shift can have the wrong sign beside a defect: in our first 450 or so defects, r²SCAN's hole added 0.4 to 1.0 eV at a hydroxyl, and took 0.3 to 1.0 eV from a metal with trapped electrons, 0.2 ± 0.1 from a hydride's metal and 0.1 ± 0.2 from an O beside a vacancy. Beside a charged defect that was alone, with no free carriers, the shifts would be roughly 0.2 eV higher for each positive charge and lower for each negative one, which can be 100% of them, and that isn't added. The few drawn atoms leave the zero of the shifts with a hole unsure by about 0.04 eV, or 8% of a shift of 0.5 eV. In five defects' cells, a cutoff of 600 eV or four k-points moved r²SCAN's shifts by at most 0.01 eV, or 2% of their mean size. Between gases, such shifts were within about 5% of those of PySCF with all electrons, though each metal had only two or three gases. No larger cell was tried, and no second code has repeated a film.", "lab_check": "Against hydroxyls' measured O 1s shifts in eight crystalline hydroxides and oxyhydroxides, r²SCAN's were 14% (0.16 eV) off on average, mostly too small, which passes our bar of 25%. LAK's and HSE06's were 12% off. In amorphous InGaZnO₄, ZnGa₂O₄ and ZnAl₂O₄, seven separations of O 1s from a metal's line, less the same in that metal's own oxide, were 92% (0.23 eV) off in r²SCAN, which misses that bar, though the sources themselves scatter by 0.1 to 0.3 eV. The shifts of metal–metal bonds in GaSe and InSe had the right sign and were 33% too small, but are too few for a test. No shift at a vacancy or a hydride was checked.", "series": "XPS shifts: single H atoms in oxygen vacancies in amorphous Ga–Zn oxide (Ga:Zn = 1:5)", "cell": {"name": "cell 1, site 86", "atoms_with_no_defect": "Ga12 Zn60 O78", "side_Å": 12.43, "film's_density_g/cm³": 5.27}, "charge": "−1", "hydrogen_is": "H on metal", "metals_about_the_vacant_site_in_the_perfect_film": "Ga2Zn", "atoms_within_4_Å_of_the_defect_or_described_below,_by_their_numbers_in_this_cell,_xyz_in_Å": "the vacant site: 0.05 0.32 0.42; H 149: 0.00 0.00 0.00; Ga 8: -1.57 0.27 -0.17; Zn 54: 1.74 0.25 -0.15; O 95: -1.67 1.05 1.90; O 119: 1.70 1.77 1.48; Ga 0: 0.08 1.70 2.45; Zn 70: -0.03 -1.65 -2.02; O 143: 1.74 -1.53 -1.21; O 97: -1.85 -0.85 -1.80; O 118: -2.11 1.95 -0.65; O 75: -2.84 -0.81 0.57; O 82: 2.78 -0.57 1.35; O 127: 2.19 1.81 -1.25; O 88: 0.51 0.32 3.59; O 79: 0.79 -2.57 1.83; Zn 43: 1.63 -1.16 2.90; Zn 58: 1.92 -2.76 0.34; Zn 62: 2.11 3.23 0.28; Zn 22: -2.52 2.69 1.26; O 136: 0.34 -0.58 -3.58; Ga 2: -2.91 -0.54 2.36; Zn 28: 3.38 1.12 2.34; Zn 39: -3.29 -1.96 -0.89; Zn 64: -0.08 4.04 2.39", "about_this_form": ["A wider search in r²SCAN has since found a lower form at this site and charge.", "Its H is bonded as at charge +1, and metals nearby trap the two further electrons. Except in Ga-rich films with no In, such forms nearly always lie over their site's form at +1 in HSE06, even with the Fermi level at the conduction edge."], "atoms": [{"line": "O 1s of atom 75", "is": "the most changed O within 4 Å", "neighbours_(and_how_many_O_each_metal_has)": "Ga at 1.81 Å (5 O), Ga at 1.83 Å (4 O), Zn at 1.92 Å (4 O)", "from_the_defect_Å": 3.01, "in_the_perfect_film": "Ga at 1.78 Å (4 O), Ga at 1.83 Å (4 O), Zn at 2.00 Å (4 O)", "moved_from_there_Å": 0.3, "initial-state_shift_in_r²SCAN_eV": -0.59, "of_which_the_change_from_the_perfect_film_eV": -0.77, "shift_with_the_hole_eV": {"r²SCAN": -0.36, "LAK": -0.37, "HSE06": -0.39}}, {"line": "Ga 2p of atom 8", "is": "the nearest metal to an H on metal", "neighbours": "O at 1.83, 1.83, 1.99 and 2.21 Å; H at 1.60 Å; nearest metal Zn at 2.91 Å", "from_the_defect_Å": 1.6, "in_the_perfect_film": "O at 1.80, 1.81, 1.83 and 1.87 Å; nearest metal Zn at 2.82 Å", "moved_from_there_Å": 0.2, "initial-state_shift_in_r²SCAN_eV": -0.03, "of_which_the_change_from_the_perfect_film_eV": -0.03, "shift_with_the_hole_eV": {"r²SCAN": -0.2, "LAK": -0.18, "HSE06": -0.22}}, {"line": "Zn 2p of atom 64", "is": "a metal with a share of the trapped electrons", "neighbours": "O at 1.92 and 2.00 Å; nearest metal Ga at 2.34 Å", "from_the_defect_Å": 4.21, "in_the_perfect_film": "O at 1.90, 1.96, 2.03 and 2.10 Å; nearest metal Ga at 2.72 Å", "moved_from_there_Å": 0.48, "s_electrons_gained_in_r²SCAN": 0.13, "initial-state_shift_in_r²SCAN_eV": 1.17, "of_which_the_change_from_the_perfect_film_eV": 0.57, "shift_with_the_hole_eV": {"r²SCAN": 0.61, "LAK": 0.59, "HSE06": 0.54}}, {"line": "Ga 2p of atom 0", "is": "a metal with a share of the trapped electrons", "neighbours": "O at 1.84, 1.89 and 1.95 Å; nearest metal Zn at 2.34 Å", "from_the_defect_Å": 2.46, "in_the_perfect_film": "O at 1.80, 1.82, 1.86 and 1.87 Å; nearest metal Zn at 2.72 Å", "moved_from_there_Å": 0.7, "s_electrons_gained_in_r²SCAN": 0.09, "initial-state_shift_in_r²SCAN_eV": 0.05, "of_which_the_change_from_the_perfect_film_eV": 0.02, "shift_with_the_hole_eV": {"r²SCAN": -0.43, "LAK": -0.44, "HSE06": -0.47}}], "other_atoms_within_4_Å": {"columns": "the atom (and its neighbours), its distance from the defect in Å, its initial-state shift in r²SCAN, and the change in that from the perfect film, in eV", "rows": ["Zn 54 (4 O and 1 H, was 4 O) 1.77 0.08 0.23", "O 95 (Ga3Zn, was GaZn3) 2.38 -0.15 -0.39", "O 119 (GaZn3) 2.44 -0.36 -0.60", "Zn 70 (4 O) 2.61 -0.18 -0.19", "O 143 (Zn4) 2.61 -0.22 -0.28", "O 97 (GaZn3) 2.72 -0.06 -0.54", "O 118 (GaZn3) 2.91 -0.22 -0.27", "O 82 (Zn4) 3.02 -0.56 -0.33", "O 127 (Zn4) 3.10 -0.20 -0.30", "O 88 (Ga2Zn) 3.21 -0.08 -0.10", "O 79 (GaZn2) 3.25 -0.44 0.06", "Zn 43 (4 O) 3.30 -0.33 0.06", "Zn 58 (4 O) 3.38 -0.31 -0.06", "Zn 62 (4 O) 3.57 0.04 -0.12", "Zn 22 (4 O) 3.60 0.22 0.17", "O 136 (GaZn2) 3.64 -0.29 -0.08", "Ga 2 (5 O, was 4 O) 3.64 -0.08 -0.32", "Zn 28 (4 O) 3.93 -0.28 0.01", "Zn 39 (4 O) 3.94 -0.50 -0.38"]}, "initial-state_shifts_in_r²SCAN_of_the_cell's_77_O": {"mean_change_from_the_perfect_film_of_the_11_within_4_Å_eV": -0.33, "greatest_eV": {"here": 1.2, "at_the_same_sites_in_the_perfect_film": 1.13}, "number_over_+0.8_eV": {"here": 1, "at_the_same_sites_in_the_perfect_film": 1}}, "rough_addition_to_the_shifts_beside_the_defect_if_it_were_alone,_with_no_background_or_free_carriers,_as_a_point_charge_in_the_film's_calculated_static_permittivity_eV": -0.25, "mean_seconds_for_one_hole_on_16_vCPUs,_with_the_last_two_starting_from_r²SCAN's_orbitals": {"the start in PBEsol": 183, "r²SCAN": 214, "LAK": 261, "HSE06": 2044}, "run_times": ["r²SCAN ground state, with core levels and field gradients, in VASP, 2 runs (150 atoms): 291 to 376 s each on 16 vCPUs (Intel Xeon).", "single points with a core hole in r²SCAN, then LAK, then HSE06, in VASP, 4 runs (150 atoms): 2,437 to 3,261 s each on 16 vCPUs (AMD EPYC, Intel Xeon).", "LAK ground state, with core levels and field gradients, in VASP (150 atoms): 360 s on 16 vCPUs (Intel Xeon).", "HSE06 ground state, with core levels and field gradients, in VASP (150 atoms): 2,525 s on 16 vCPUs (AMD EPYC)."]}